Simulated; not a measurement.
{"subject": "β-Ga₂O₃ with Tl on 1.67% of the Ga sites (6.3×10²⁰ cm⁻³)", "series": ["Dopants on 1.67% of the Ga sites of β-Ga₂O₃ (6.3×10²⁰ cm⁻³)", "Tl on Ga in β-Ga₂O₃"], "host": {"name": "β-Ga₂O₃", "space_group": "C2/m", "conventional_vectors_ang": {"a": [12.256, 0.0, 0.005], "b": [0.0, 3.04, 0.0], "c": [-1.389, 0.0, 5.641]}, "about": "Its lattice was relaxed beforehand in our DFT code, with r²SCAN.", "conduction_edge_at": "Γ", "valence_edge_at": "a point 0.70 Å⁻¹ from Γ"}, "cell": {"about": "One neutral dopant in a periodic cell with the undoped lattice, so the dopants form an ordered array, all of them substitutional, with no pairs, clusters or compensating defects. It doesn't show whether so much can be dissolved, or how much of it would be active in a real sample. In particular, one neutral dopant can't form a negative DX centre by taking another's electron.", "formula": "Ga59O90Tl", "nearest_dopants_apart_ang": 12.1, "vectors_ang": [[7.517, 7.599, -5.638], [7.517, -7.599, -5.638], [-10.868, 0.0, -5.646]]}, "structure": {"method": "r²SCAN in VASP 6.6.1 (our patched build), on a k-mesh of 3×3×3, through Γ, with our own optimiser. PBEsol first relaxed 12 starts with no symmetry in a cell of 60 atoms: the dopant on each of the 2 distinct sites, and on the best one or two, with its neighbours moved out or in, with a bond broken in either of two ways, and shaken. r²SCAN then relaxed the lowest few there, each with the symmetry that it nearly had, and the best once more with no symmetry and a bond stretched. The lowest, and up to three others that might be lower at this concentration, were then relaxed in this cell. A form with less symmetry is taken only if it's lower by about 0.03 eV. In r²SCAN, a dopant whose valence differs from the replaced atom's began with a moment, and unless one is given lost it, or was lower without it. A hybrid's own relaxation, which wasn't run, might trap a carrier that this leaves free.", "site": "Ga 4i, beside 6 O", "point_group": "m", "keeps_the_site's_symmetry": true, "dopant's_move_ang": 0.12, "bonds_ang": ["O 2.139", "O 2.156", "O 2.156", "O 2.243", "O 2.295", "O 2.295"], "the_replaced_atom's_bonds_ang": ["O 1.938", "O 1.945", "O 1.945", "O 2.012", "O 2.073", "O 2.073"], "atoms_near_the_dopant_ang": ["Tl 0.000 0.000 0.000", "O 2.124 0.000 0.252", "O -0.483 1.758 1.151", "O -0.483 -1.757 1.151", "O -2.057 0.000 -0.895", "O 0.125 -1.662 -1.577", "O 0.125 1.662 -1.577", "Ga -0.014 3.111 -0.141", "Ga -0.014 -3.111 -0.141", "O 1.083 0.000 3.008", "Ga -1.765 -1.537 -2.236", "Ga -1.765 1.537 -2.236", "Ga 0.107 1.566 2.875", "Ga 0.107 -1.566 2.875", "Ga -3.312 0.000 0.486", "Ga 2.999 -1.571 0.528", "Ga 2.999 1.571 0.528", "O 2.456 0.000 -2.518", "Ga 1.487 -1.535 -2.839", "Ga 1.487 1.535 -2.839", "O -2.758 0.000 2.244", "O 1.908 3.035 0.230", "O 1.908 -3.035 0.230", "O -1.364 0.000 -3.373", "O -1.929 3.069 -0.829", "O -1.929 -3.069 -0.829"], "other_forms": [{"energy_over_it_eV": 0.26, "site": "Ga 4i, beside 4 O", "point_group": "m", "keeps_the_site's_symmetry": true, "dopant's_move_ang": 0.04, "bonds_ang": ["O 2.056", "O 2.086", "O 2.086", "O 2.100"]}], "notes": ["Another site or form lies close, and the other methods might prefer it."]}, "lattice_strain": {"method": "r²SCAN in VASP 6.6.1 (our patched build): the doped cell's stress, less the undoped cell's and corrected for the plane waves' cutoff and the forces left on its atoms, over the host's stiffness. This is the strain that would free the cell, to first order, averaged over the dopant's orientations. It includes the free carriers' own effect. The bands below are at the undoped lattice, and the gap's further change is the undoped host's under this strain, in r²SCAN.", "known_error": "Against measured lattices, for 17 dopants in Si, Ge, diamond, GaAs, GaSb and two oxides, the median error in the strain over the dopants' density was 0.25 Å³, or 9%, with every sign right, which passed our check. In those oxides, Nb's in SrTiO₃ was 1% too large, and Sn's in In₂O₃ 37% too small. It has no layered host.", "mean_linear_strain_percent": 0.256, "by_axis_percent": {"along a": 0.291, "along b": 0.324, "normal to a and b": 0.152}, "linear_strain_over_the_dopants'_density_ang3": 4.03, "gap's_further_change_eV": -0.06}, "bands": {"method": "Each method is a self-consistent run in VASP 6.6.1 (our patched build) on the structure above, with a Gaussian smearing of 0.08 eV and no spin–orbit coupling. Our own script unfolds its orbitals by projecting them on the host's Bloch states. A doped cell's band edge is where most of the weight of the host's edge state has gone, so the dopant's own states may lie in the gap beyond it. Where the dopant splits degenerate states, an edge or valley is the mean of those that fold onto one k-point of the cell. Changes are from the same cell with no dopant, and an edge's own shift is against the mean potential at the cores of the host's atoms beyond the dopant's neighbours. A share on an atom is that of the weight within all the atoms' spheres. Carriers count as free where over half of their orbital (or 35%, if that gives a whole number of them) lies on the host's few states nearest the edge, or nearly all on its nearest dozen, and the edge itself holds some. Two filled orbitals that share one such state evenly count as one. The plane waves reach 430 eV, with the PAW files Ga_d_GW, O_GW and Tl_d_GW. The array folds host states near the conduction edge onto each other, and the dopant's self-consistent potential mixes them. The scattering potential is the root-mean-square matrix element between those that first become nearly level, about 0.92 eV from the edge and 0.56 Å⁻¹ apart, times the cell's volume. Where a second band is nearly level at the same wavevector, the mean includes the element with it too, which may be zero by symmetry. In the Born approximation the rate of scattering between them goes as its square. It isn't a mobility, and says nothing of scattering between other states. It's left out where the dopant mixes them strongly with further levels.", "known_error": "For 11 isovalent dopants in tetrahedral hosts and In₂O₃, HSE06's change of gap, with the lattice free, always had the measured sign, and a median error of 0.02 eV, or 18% (15 to 34% in the meta-GGAs). It missed our check on the differences between one host's dopants. In our tests on F in ZnO and Al in Si, a cutoff of 620 eV with finer grids moved the meta-GGAs' change of gap, Fermi level and mass by at most 1%. For Al in 54 atoms of Si, a finer k-mesh moved HSE06's by 3%, 1% and under 1%. The array's shape matters. For 147 dopants in two shapes of cell, scaled to one concentration, r²SCAN's change of gap differed by a median of 0.012 eV (28% of it), and for one in ten by over 0.04 eV, or more than its own size. ", "r²SCAN, a meta-GGA": {"k_mesh": "3×3×3, through Γ", "spin": "It was run without spin.", "outcome": "It gives no free carriers.", "undoped_gap_eV": 2.964, "gap_change_eV": -0.065, "conduction_edge": {"shift_eV": -0.071, "weight_kept_percent": 97, "on_the_dopant_percent": 5.0}, "valence_edge": {"shift_eV": -0.006, "weight_kept_percent": 98, "on_the_dopant_percent": 1.2, "split_between": [{"shift_eV": -0.126, "weight_percent": 13}, {"shift_eV": 0.011, "weight_percent": 85}]}, "gap_between_the_cell's_filled_and_empty_bands_at_the_k_points_run_eV": 2.883, "conduction_band_at_the_level_that_one_electron_for_each_dopant_would_reach": {"slope_over_the_undoped_band's": 0.94, "with_only_the_seven_nearest_put_down_to_the_array": 0.93, "with_the_array's_own_slowing": 0.87, "weight_kept_percent": 86, "on_the_dopant_percent": 11.0, "mostly_in_its_shell": "s", "on_the_replaced_atom_when_undoped_percent": 0.9}, "scattering_potential_for_electrons_eV_ang3": 190.0}, "TASK, a meta-GGA made for band gaps": {"k_mesh": "3×3×3, through Γ", "spin": "It was run without spin.", "outcome": "It gives no free carriers.", "undoped_gap_eV": 4.06, "gap_change_eV": -0.143, "conduction_edge": {"shift_eV": -0.149, "weight_kept_percent": 92, "on_the_dopant_percent": 11.0, "split_between": [{"shift_eV": -0.149, "weight_percent": 92}, {"shift_eV": 1.1, "weight_percent": 8}]}, "valence_edge": {"shift_eV": -0.006, "weight_kept_percent": 98, "on_the_dopant_percent": 1.6, "split_between": [{"shift_eV": -0.13, "weight_percent": 8}, {"shift_eV": -0.058, "weight_percent": 7}, {"shift_eV": 0.015, "weight_percent": 81}]}, "gap_between_the_cell's_filled_and_empty_bands_at_the_k_points_run_eV": 3.895, "conduction_band_at_the_level_that_one_electron_for_each_dopant_would_reach": {"slope_over_the_undoped_band's": 0.79, "with_only_the_seven_nearest_put_down_to_the_array": 0.76, "with_the_array's_own_slowing": 0.56, "weight_kept_percent": 57, "on_the_dopant_percent": 26.0, "mostly_in_its_shell": "s", "on_the_replaced_atom_when_undoped_percent": 0.9}}, "LAK, a meta-GGA made for gaps and bonding": {"k_mesh": "3×3×3, through Γ", "spin": "It was run without spin.", "outcome": "It gives no free carriers.", "undoped_gap_eV": 3.245, "gap_change_eV": -0.071, "conduction_edge": {"shift_eV": -0.077, "weight_kept_percent": 97, "on_the_dopant_percent": 5.7}, "valence_edge": {"shift_eV": -0.006, "weight_kept_percent": 98, "on_the_dopant_percent": 1.2, "split_between": [{"shift_eV": -0.126, "weight_percent": 13}, {"shift_eV": 0.011, "weight_percent": 85}]}, "gap_between_the_cell's_filled_and_empty_bands_at_the_k_points_run_eV": 3.157, "conduction_band_at_the_level_that_one_electron_for_each_dopant_would_reach": {"slope_over_the_undoped_band's": 0.93, "with_only_the_seven_nearest_put_down_to_the_array": 0.92, "with_the_array's_own_slowing": 0.84, "weight_kept_percent": 84, "on_the_dopant_percent": 12.0, "mostly_in_its_shell": "s", "on_the_replaced_atom_when_undoped_percent": 0.9}, "scattering_potential_for_electrons_eV_ang3": 210.0}, "no_result": {"HSE06": "It wasn't run in this cell."}, "agreement": "The methods agree on the number of free carriers. At the undoped lattice the gap narrows in r²SCAN, TASK and LAK."}, "run_times": ["PBEsol relaxation of a doped cell in VASP, 12 runs (60 atoms): 207 to 583 s each on 8 vCPUs (AMD EPYC, Intel Xeon).", "r²SCAN relaxation of a doped cell in VASP, 5 runs (60 to 150 atoms): 1,371 to 8,054 s each on 32 vCPUs (AMD EPYC, Intel Xeon).", "r²SCAN bands of the doped cell in VASP (150 atoms): 3,715 s on 32 vCPUs (AMD EPYC).", "r²SCAN bands of the undoped cell in VASP (150 atoms): 3,555 s on 32 vCPUs (AMD EPYC).", "TASK bands of the doped cell in VASP (150 atoms): 3,119 s on 32 vCPUs (Intel Xeon).", "TASK bands of the undoped cell in VASP (150 atoms): 3,076 s on 32 vCPUs (Intel Xeon).", "LAK bands of the doped cell in VASP (150 atoms): 3,329 s on 32 vCPUs (AMD EPYC).", "LAK bands of the undoped cell in VASP (150 atoms): 3,774 s on 32 vCPUs (AMD EPYC).", "r²SCAN stress of the doped cell in VASP (150 atoms): 3,788 s on 32 vCPUs (AMD EPYC).", "r²SCAN stress of the undoped cell in VASP (150 atoms): 4,655 s on 32 vCPUs (AMD EPYC)."]}